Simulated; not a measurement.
{"formula": "LiBaAlBi2", "space_group": "I-4m2", "property": "orbital make-up of the electronic states", "method": {"name": "r²SCAN+rVV10, with Löwdin's projections of the states", "program": "our DFT code", "known_error": "In our tests on 61 crystals, our DFT code and VASP agreed within 0.05 eV on a centre and 1 point on a share nine times in ten, but another choice of orbitals often changes a share by 10 to 60% of itself, and typically moves a centre by 0.1 eV, or by 0.3 for an early metal's d and 0.7 for a metal's p."}, "notes": ["Our DFT code projects the states on free atoms' orbitals, made orthogonal by Löwdin's method, and our own script averages over energy, so counts and shares are approximate.", "A shell's centre is the mean energy of the middle 80% of its filled states, over all its element's atoms, and its marks are the means around their 10% and 90% points. Its count includes its share of the bonds, so a formally empty shell has one too.", "Energies are from the valence-band top, and states are counted down to −17 eV. A shell may have gaps between its marks, so its centre is a mean and needn't be a level. Weight in a distant band can pull a mark far out, and the centre too.", "The shares of the highest filled and the lowest empty state are means over any states that are degenerate with them. Those within 0.3 eV can differ, since a flatter band nearby can outweigh that state.", "The rest of the states lies in shells that aren't named, such as most elements' outer s, or in no orbital, as between the atoms. At the lowest empty state it is so large that the named shells are a poor description. Most metals' empty p shells aren't projected on, so their neighbours' counts and shares take in part of that weight.", "The empty d shell of Ba is projected on for the shares, and not for the counts.", "The d shell of Ba is wide enough to take in part of the neighbours' states, so its weight in the filled states can be too high.", "These states are calculated without spin–orbit coupling, which would split Ba 5p and Bi 6p, and could mix or swap the make-up of the band edges.", "The remaining notes are on the crystal's structure and ground state.", "Without spin–orbit coupling, the gap in r²SCAN+rVV10 of a compound of Pb, Bi or Po can be far wider than the real one, as it is in PbTe and Bi₂Te₃.", "With spin–orbit coupling a gap in r²SCAN+rVV10 is usually too narrow, so it needn't be nearer the real one than the gap without."], "values": {"filled_shells": {"Ba 5p": {"electrons_per_atom": 6.0, "centre_eV": -14.53, "lower_mark_eV": -14.7, "upper_mark_eV": -14.3}, "Al 3p": {"electrons_per_atom": 2.0, "centre_eV": null, "lower_mark_eV": null, "upper_mark_eV": -1.7}, "Bi 6s": {"electrons_per_atom": 1.7, "centre_eV": -11.02, "lower_mark_eV": -11.5, "upper_mark_eV": -7.5}, "Bi 6p": {"electrons_per_atom": 4.2, "centre_eV": -2.4, "lower_mark_eV": -4.9, "upper_mark_eV": -0.8}}, "shares_within_0.3_eV_of_the_valence_band_top_percent": {"Bi 6p": 82, "Ba 5d": 9, "Al 3p": 4, "Bi 6s": 1, "the rest": 4}, "shares_within_0.3_eV_of_the_conduction_band_bottom_percent": {"Ba 5d": 63, "Al 3p": 11, "Bi 6p": 9, "Bi 6s": 3, "the rest": 14}, "shares_of_the_highest_filled_state_percent": {"Bi 6p": 90, "Ba 5d": 3, "Al 3p": 1, "Bi 6s": 1, "the rest": 5}, "shares_of_the_lowest_empty_state_percent": {"Bi 6s": 21, "Bi 6p": 13, "Ba 5d": 5, "the rest": 61}}, "structure": {"cell": {"a": 4.481, "c": 14.661}, "sites": [["Li", "2a", 0, 0, 0], ["Ba", "2c", 0, 0.5, 0.25], ["Al", "2b", 0, 0, 0.5], ["Bi", "4f", 0, 0.5, 0.6187]], "relaxed_in": "r²SCAN+rVV10", "starting_structure": "a guess, made by putting other elements into another crystal's structure, and relaxing or resizing it with learned potentials"}, "ground_state": {"method": "r²SCAN+rVV10", "program": "our DFT code", "energy_above_hull_meV_per_atom": 0, "magnetic_order": "none"}, "notes_on_the_results": {"notes": ["Part of Al 3p lies far down, among the s bands, which pull its lower mark down to −11.0 eV, and can pull its centre too, which comes out at −4.05 eV, so neither is given as a value.", "The highest energy at which Ba 5p holds most of the states is −14.34 eV, and the next band begins 2.30 eV above that."]}, "run_times": {"this_property": ["Our DFT code, r²SCAN+rVV10 single point with density of states, 2 runs (5 atoms, 7×7×7 k-mesh, 13×13×13 k-mesh for the density of states): 22 s each on 16 vCPUs (Intel Xeon).", "Of these, the runs added for the analysis of the shells (methods run: r²SCAN+rVV10) used 5.9 vCPU-minutes.", "Of these, the runs added for the analysis of the band edges (methods run: r²SCAN+rVV10) used 5.9 vCPU-minutes.", "A calculation may also rest on runs that weren't added for it."]}}